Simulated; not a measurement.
{"formula": "Gd2ZnTiO6", "space_group": "P2_1/c", "property": "Bader charges", "method": {"name": "r²SCAN, with Bader's analysis of the density", "program": "our DFT code", "known_error": "In our tests on over 100 crystals, our DFT code's and VASP's mean charges of an element differed by 0.01 e in the median, and by about 0.3 e at most, in perchlorates, where our DFT code's match a calculation with all the electrons."}, "notes": ["A Bader charge is not an oxidation state: in a salt it's usually smaller, and in an alloy it also counts how the atoms share the space.", "Our own script averages the atoms' charges, and gives any maximum of the density on a bond between two like atoms of a non-metal or metalloid to those atoms.", "The remaining notes are on the crystal's structure and ground state.", "In a wide-gap oxide of Ti, V, Nb, Ta, Mo or W, the gap in r²SCAN is typically 0 to 15% below the measured edge of absorption, by our tests.", "r²SCAN can choose the wrong magnetic order, or give one to a crystal that really has none."], "values": {"mean_charges_e": {"Gd": 2.17, "Zn": 1.36, "Ti": 2.31, "O": -1.33}, "mean_basin_volumes_Å3": {"Gd": 14.0, "Zn": 8.5, "Ti": 6.7, "O": 12.2}}, "structure": {"cell": {"a": 5.356, "b": 5.66, "c": 9.328, "beta": 124.57}, "sites": [["Gd", "4e", 0.2311, 0.0666, 0.7484], ["Zn", "2a", 0, 0, 0], ["Ti", "2d", 0.5, 0, 0.5], ["O", "4e", 0.1508, 0.1862, 0.4472], ["O", "4e", 0.2581, 0.7074, 0.4414], ["O", "4e", 0.3662, 0.0382, 0.2576]], "relaxed_in": "r²SCAN", "starting_structure": "a calculated one from the Materials Project"}, "ground_state": {"method": "r²SCAN", "program": "our DFT code", "energy_above_hull_meV_per_atom": 18, "magnetic_order": "antiferromagnetic"}, "run_times": {"this_property": ["Our DFT code, r²SCAN single point with Bader charges (20 atoms, 168 k-points, spin-polarised): 66 s on 16 vCPUs (AMD EPYC)."]}}